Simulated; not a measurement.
{"formula": "Ti4Bi2N", "space_group": "I4/mmm", "property": "altermagnetism and spin splitting", "method": {"name": "r²SCAN", "program": "dft", "known_error": "Its classing of a given order agreed with a second analysis for all 137 antiferromagnets in our tests, so it is as sure as the calculated order and structure."}, "notes": ["The values leave out spin–orbit coupling.", "The remaining notes are on the crystal's structure and ground state.", "r²SCAN can give a metal moments that are too large, or that the real one lacks, and can choose the wrong order."], "structure": {"cell": {"a": 4.255, "c": 14.291}, "sites": [["Ti", "4c", 0, 0.5, 0], ["Ti", "4e", 0, 0, 0.1389], ["Bi", "4e", 0, 0, 0.3502], ["N", "2a", 0, 0, 0]], "relaxed_in": "r²SCAN", "starting_structure": "a calculated one from the Alexandria database"}, "values": {"is_altermagnet": false, "largest_spin_moment_within_a_sphere_μB": 0.72, "best_other_order_less_best_altermagnet_meV_per_magnetic_atom": -6.0}, "ground_state": {"method": "r²SCAN", "program": "dft", "energy_above_hull_meV_per_atom": 68, "magnetic_order": "antiferromagnetic"}, "notes_on_the_results": {"notes": ["In the calculated order, spins are opposed in all of the Ti2–Ti2 pairs at 3.97 Å and in none at 4.25 Å. An element's sites are numbered as they come in the structure. The real crystal's pattern can be another.", "It isn't an altermagnet, since a translation takes one spin's atoms to the other's, which makes the two spins' bands the same at every k-point. Of the orders that were searched, the best altermagnet lies 6 meV per magnetic atom higher."]}}